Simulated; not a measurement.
{"formula": "ZrV2Ni4As4", "space_group": "Pm", "property": "Bader charges", "method": {"name": "r²SCAN, with Bader's analysis of the density", "program": "our DFT code", "known_error": "In our tests on over 100 crystals, our DFT code's and VASP's mean charges of an element differed by 0.01 e in the median, and by about 0.3 e at most, in perchlorates, where our DFT code's match a calculation with all the electrons."}, "notes": ["Sites are numbered by element in the order of the structure's list, and are given only where an element's atoms differ by 0.05 e or more.", "A Bader charge is not an oxidation state: in a salt it's usually smaller, and in an alloy it also counts how the atoms share the space.", "Our own script averages the atoms' charges, and gives any maximum of the density on a bond between two like atoms of a non-metal or metalloid to those atoms.", "Electrons between the atoms, as in an electride, count as an atom's unless the density has a maximum there.", "The remaining notes are on the crystal's structure and ground state.", "r²SCAN can give a metal moments that are too large, or that the real one lacks, and can choose the wrong order."], "values": {"mean_charges_e": {"Zr": 1.66, "V": 1.13, "Ni": -0.17, "As": -0.81}, "charges_of_unlike_sites_e": {"As1": -0.76, "As2": -1.01, "As3": -0.8, "As4": -0.67}, "mean_basin_volumes_Å3": {"Zr": 13.1, "V": 10.8, "Ni": 12.5, "As": 19.3}}, "structure": {"cell": {"a": 6.119, "b": 3.757, "c": 7.039, "beta": 90.28}, "sites": [["Zr", "1a", 0, 0, 0], ["V", "1b", 0.0625, 0.5, 0.3719], ["V", "1b", 0.5441, 0.5, 0.4982], ["Ni", "1a", 0.3717, 0, 0.2508], ["Ni", "1a", 0.8849, 0, 0.6256], ["Ni", "1b", 0.1558, 0.5, 0.7405], ["Ni", "1b", 0.6804, 0.5, 0.1257], ["As", "1a", 0.2741, 0, 0.5772], ["As", "1a", 0.7577, 0, 0.3184], ["As", "1b", 0.3083, 0.5, 0.0625], ["As", "1b", 0.7537, 0.5, 0.7968]], "relaxed_in": "r²SCAN", "starting_structure": "a calculated one from the Open Quantum Materials Database"}, "ground_state": {"method": "r²SCAN", "program": "our DFT code", "energy_above_hull_meV_per_atom": 20, "magnetic_order": "antiferromagnetic"}, "run_times": {"this_property": ["Our DFT code, r²SCAN single point with Bader charges (22 atoms, 288 k-points, spin-polarised): 2.7 min on 16 vCPUs (AMD EPYC)."]}}